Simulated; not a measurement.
{"formula": "In2O(PO4)", "space_group": "P-1", "property": "refractive index and optical absorption", "method": {"name": "r²SCAN by independent particles, moved to HSE06's gap, without excitons, local fields, phonons or spin–orbit coupling", "program": "dft", "known_error": "In our tests on 54 crystals with direct gaps over 1.2 eV, it missed the refractive index measured below the gap by 3% on average, while Abbe numbers were about a quarter too high, and absorption near the edge was often only half the measured."}, "notes": ["Local fields, which are strong in a molecule or a molecular ion, would lower the index most along its bonds, and can halve the birefringence.", "The onsets share the error of HSE06's gap. In our tests on 31 oxides and halides of Zn, Cd, Ga, In, Ge, Sn or Sb, HSE06's gap was nearly always narrower than the measured one, by 0.55 eV on average.", "Coordinates of k are in the reciprocal axes of the conventional cell.", "The remaining notes are on the crystal's structure and ground state.", "The gap in r²SCAN is typically 20 to 30% too narrow, by our tests."], "structure": {"cell": {"a": 5.259, "b": 6.369, "c": 6.832, "alpha": 107.65, "beta": 109.26, "gamma": 95.76}, "sites": [["In", "2i", 0.0693, 0.2878, 0.0127], ["In", "2i", 0.3332, 0.8689, 0.7296], ["P", "2i", 0.3341, 0.3195, 0.6042], ["O", "2i", 0.1014, 0.3063, 0.3896], ["O", "2i", 0.2087, 0.1752, 0.7112], ["O", "2i", 0.256, 0.9865, 0.0359], ["O", "2i", 0.4214, 0.7673, 0.4374], ["O", "2i", 0.4433, 0.5639, 0.7749]], "relaxed_in": "r²SCAN", "starting_structure": "a measured one from the Crystallography Open Database"}, "values": {"refractive_index_at_long_wavelengths": 1.95, "electronic_permittivity": 3.8, "refractive_index_at_589_nm": 2.02, "refractive_index_at_589_nm_by_polarisation": {"nearly perpendicular to the ab plane": 1.91, "at 11° from a": 1.95, "at 7° from b": 2.18}, "birefringence_at_long_wavelengths": 0.19, "birefringence_at_589_nm": 0.271, "abbe_number": 17, "onset_of_direct_absorption_at_1_per_μm_eV": 3.59, "onset_above_band_gap_eV": 0.25, "onset_of_direct_absorption_at_10_per_μm_eV": 3.64, "direct_absorption_at_589_nm_per_μm": 0, "efficiency_of_an_ideal_solar_cell_0.5_μm_thick_by_direct_absorption_percent": 0.8}, "ground_state": {"method": "r²SCAN", "program": "dft", "energy_above_hull_meV_per_atom": 0, "magnetic_order": "none"}, "notes_on_the_results": {"notes": ["Every transition is moved up by 0.63 eV, which makes the least direct gap 3.59 eV, as in HSE06. The band gap in HSE06 is 3.35 eV, and without phonons nothing is absorbed between the two.", "The transition across r²SCAN's least direct gap, at the zone-boundary point k = (0, 0.5, 0), is allowed: its Kane energy 2|p|²/m is 2.7 eV, as a mean over polarisations.", "Some polarisation reaches 1 per μm at 3.59 eV, and at 4.05 eV all of them do, a spread of 0.45 eV.", "Up to 11 eV, the mean ε₂, smoothed, has 5 peaks, of which the lowest in energy and the most prominent are 2.8 at 4.1 eV, 1.5 at 5.4 eV, 3.5 at 7.2 eV and 3.2 at 10.4 eV."]}, "run_times": {"this_property": ["HSE06 single point with band energies (16 atoms, 48 k-points, bands at 2 k-points): 79 s on 16 vCPUs (AMD EPYC).", "r²SCAN single point with independent-particle optics (16 atoms, 96 k-points, 46 empty bands): 5.6 min on 4 vCPUs (AMD EPYC).", "r²SCAN single point with independent-particle optics (16 atoms, 96 k-points, 1 k-point for the optics, 25 empty bands): 20 s on 16 vCPUs (Intel Xeon).", "Together these used 49 vCPU-minutes."]}}